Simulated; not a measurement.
{"formula": "SnS", "space_group": "Pnma", "property": "point defect", "of": {"defect": "Sb on Sn's site"}, "method": {"name": "HSE06 supercell at one k-point, with the atoms held where r²SCAN+rVV10 left them after a search in PBEsol, and corrected for its size", "program": "VASP 6.6.1, with our DFT code for the band gap and the permittivities, and pydefect 0.10.1 for the correction", "known_error": "Twenty donors' levels were 0.13 eV from measured ones on average, but the eight deeper than 0.1 eV were 0.3 off and the worst 1.2."}, "notes": ["Charges from +1 to −3 were calculated, in a supercell of 48 atoms whose images lie 9.7 Å apart. There, at one mean-value k-point, away from Γ, VASP relaxed 18 defect structures with PBEsol, and then, with r²SCAN+rVV10, the best at each charge that the defect held. A relaxation stops, often at its first step in the second functional, once it is predicted to gain under 4 meV more in the first or 8 meV in the second, and that gain is counted. One that runs out of steps may have up to 50 meV left. The size correction (after Kumagai and Oba) uses a static permittivity of 23 to 33 by axis.", "A DX centre isn't ruled out, since the search has missed that deep state of charge −1 in other such donors. Only the nearest neighbours are listed, so longer bonds may be left out.", "A shallow level's depth isn't the hybrid's own, since the model takes its mass and permittivity from the study in r²SCAN."], "caution": "The crystal's structure or ground state is in some doubt; see the notes after the results.", "values": {"host_band_gap_eV": 1.18, "stable_charges": [1, 0], "further_charges_may_be_stable": true, "transition_levels": [{"charges": "+1/0", "above_valence_band_eV": 1.18, "below_conduction_band_eV": 0.0, "kind": "shallow donor"}]}, "structure": {"cell": {"a": 11.176, "b": 3.956, "c": 4.444}, "sites": [["Sn", "4c", 0.1186, 0.25, 0.1289], ["S", "4c", 0.3501, 0.25, 0.0154]], "relaxed_in": "r²SCAN+rVV10", "starting_structure": "a measured one from the Crystallography Open Database"}, "ground_state": {"method": "r²SCAN+rVV10", "program": "our DFT code", "energy_above_hull_meV_per_atom": 0, "magnetic_order": "none"}, "notes_on_the_results": {"notes": ["VASP then ran HSE06 on five of the defect's structures and on the perfect cell, with the atoms held. Those are the states that were stable in r²SCAN or might become so, and the hybrid hasn't tested any other charge. The valence-band top is the perfect cell's highest level, moved by r²SCAN's step from its k-point to the true top, and the gap of 1.2 eV is HSE06's by our DFT code. These values leave out spin–orbit coupling, which narrows the ground state's gap by 0.02 eV.", "As the Fermi level rises through the gap, the defect's charge goes from +1 to 0. (+1/0) is shallow: no deeper state of its electron was found, and a hydrogen-like model with a calculated band mass of 0.25 free-electron masses binds it by under 0.01 eV. No negative state was found to be stable in the gap (though the crossing (+1/−1) lies only 0.10 eV inside the conduction band).", "Counting from the valence-band top, the study from r²SCAN+rVV10's energies, in the same gap, has (+1/0) shallow, under 0.01 eV from the conduction-band bottom by a hydrogen-like model.", "At a charge of +1, it has 3 S at 2.50 to 2.54 Å, where Sn had 3 S at 2.64 Å.", "The remaining notes are on the crystal's structure and ground state.", "At its size, the gap in r²SCAN+rVV10 is typically 20 to 40% too narrow, by our tests, and can be under half the real one."]}, "run_times": {"this_property": ["Our DFT code, r²SCAN single point, 2 runs (8 atoms): 4 s (50 k-points) and 9 s (210 k-points) on 4 vCPUs (Intel Xeon 6975P-C).", "Our DFT code, r²SCAN single point with band energies, 5 runs (8 atoms): from 5 s (50 k-points, bands at 6 k-points) to 11 s (50 k-points, bands at 35 k-points) on 4 vCPUs, summing to 38 s.", "Our DFT code, HSE06 single point with band energies (8 atoms, 72 k-points, bands at 8 k-points): 2.0 min on 16 vCPUs (AMD EPYC).", "Our DFT code, r²SCAN DFPT Γ-point phonons, permittivity and Born charges with their ground state (8 atoms, 120 k-points, 360-point k-mesh for the density and further k-points of its own for the field's response): 6.5 min on 4 vCPUs (Intel Xeon Platinum 8488C).", "pydefect, finite-size charge corrections, 23 runs: 2 to 4 s each on 4 vCPUs, summing to 59 s.", "Its runs, timed or not, include those on the perfect crystal, and the semilocal search for the defect's structures."]}}